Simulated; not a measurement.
{"material": "amorphous Ge₃₅Si₂₆Se₃₉", "family": "selector and phase-change alloys", "design": {"base": "Se", "second": "Ge", "second_percent": 35, "third": "Si", "third_percent": 26, "fourth": null, "fourth_percent": 0}, "nominal_atomic_percent": {"Ge": 35.0, "Se": 39.0, "Si": 26.0}, "method": "One cell of this glass, which learned potentials quenched from the melt and DFT then relaxed. One cell's values scatter about the glass's. The melts were cooled under a load, which was chosen to bring six trial glasses near their measured densities. So fast a quench leaves more disorder than a real glass has, and the composition may really crystallise or unmix. VASP then calculated the cells in r²SCAN+rVV10 at one k-point, without spin. A cell counts as relaxed if no force is over 0.15 eV/Å. A learned potential proposes how the ions follow a strain or a field, and directions in which it slides are pinned. That can leave one cell's modulus a fifth too high. The moduli are Voigt's averages, an upper bound. Neighbours are counted within 0.4 Å of the sum of their covalent radii but not across four-membered rings, and their means are over the atoms. The mean bond length averages each kind of bond's median. The formation energy is from the elements' crystals and molecules, whose runs had their own cutoff and k-meshes, with no correction. The electrons' responses are plain r²SCAN's. The spectrum is of independent electrons on a finer mesh, with the empty bands raised by HSE06's shift. Tauc's line is fitted where α is 100,000 to 400,000 per cm. The index is at 1550 nm, from that spectrum alone. The index leaves out the defects' absorption, below the Tauc gap or under 0.25 eV in r²SCAN. A nearly gapless cell's index can be a fifth from the others'.", "check_against_measurements": {"summary": "Against measurements on chalcogenide films and glasses, this method's mean error, and its root-mean-square error in a change, were: density 3% low and 4% (32 cases, and 1 with no value); Young's modulus 14% low and 20% (32 cases); index 7% high and 11% (18 cases); dielectric constant κ 4% high and 24% (8 cases, and 2 with no value); Tauc gap 22% low and 29% (27 cases). Over amorphous materials of all sorts, they were 1% high and 2% for 50 bond lengths, and 1% high and 13% for 53 coordination numbers. Between like materials the Tauc gap did no better than predicting no change. There were too few cases to judge dielectric constant κ. No formation energy or thermal conductivity was compared.", "properties": {"density": {"bar": "met", "least_change_taken_as_resolved": "10%"}, "Young's modulus": {"bar": "missed, with an error in a change of 20%, against a bar of 13% and 44% for predicting no change", "least_change_taken_as_resolved": "22%"}, "refractive index": {"bar": "missed, with an error in a change of 11%, against a bar of 3.5% and 22% for predicting no change", "least_change_taken_as_resolved": "13%"}, "mean bond length": {"bar": "missed, with an error in a change of 2.7% among films, against a bar of 2% and 22% for predicting no change", "least_change_taken_as_resolved": "4%"}, "mean coordination number": {"bar": "missed, with an error in a change of 13% (15% among films), against a bar of 10% and 69% for predicting no change", "least_change_taken_as_resolved": "17%"}}, "failed": {"Tauc gap, between like materials": "an error in a change of 29%, against a bar of 9% and 24% for predicting no change"}}, "atoms_in_the_cell": {"Ge": 35, "Se": 39, "Si": 26}, "density_g_per_cm3": 4.106, "youngs_modulus_gpa": 44.843, "mean_coordination": 3.18, "mean_bond_length_angstrom": 2.41, "formation_energy_ev_per_atom": -0.095, "static_dielectric_constant": 13.423, "refractive_index": 3.333, "tauc_gap_ev": 0.989, "bulk_modulus_gpa": 28.368, "shear_modulus_gpa": 18.132, "electronic_dielectric_constant": 9.758, "hse06_gap_between_levels_at_gamma_ev": 0.708, "failures": [], "structure_from_the_learned_potential": {"cubic_cell_side_angstrom": 13.71, "positions_angstrom": {"Ge": [[5.105, 0.476, 4.237], [5.213, 11.796, 3.733], [6.822, 9.107, 11.067], [0.397, 5.546, 4.708], [2.747, 12.625, 6.606], [4.147, 6.397, 4.395], [2.313, 2.851, 2.968], [13.277, 0.52, 5.205], [2.79, 0.558, 3.483], [1.308, 12.649, 4.585], [4.448, 4.329, 10.552], [10.86, 7.979, 5.092], [3.687, 2.816, 6.903], [3.878, 10.603, 5.426], [9.767, 2.199, 11.39], [11.462, 12.34, 0.144], [13.445, 9.494, 1.96], [5.591, 3.635, 8.439], [12.458, 0.698, 2.879], [11.699, 5.932, 3.749], [8.571, 0.937, 4.031], [5.367, 6.793, 6.509], [11.653, 0.801, 12.52], [1.639, 3.586, 12.845], [5.385, 9.319, 6.872], [3.191, 7.107, 13.693], [13.405, 12.256, 1.718], [6.578, 2.189, 3.196], [13.083, 2.767, 13.515], [3.083, 8.618, 4.179], [2.117, 8.519, 1.894], [1.092, 7.876, 5.363], [10.656, 4.176, 2.325], [7.217, 5.367, 7.529], [2.729, 4.362, 4.936]], "Se": [[8.545, 5.028, 1.665], [0.942, 3.768, 9.329], [0.695, 9.572, 7.506], [11.983, 6.669, 13.462], [13.464, 2.672, 6.232], [0.749, 11.109, 10.946], [4.291, 11.457, 1.521], [6.08, 8.248, 1.681], [7.515, 10.475, 6.469], [4.503, 10.231, 9.002], [8.02, 7.257, 4.768], [9.685, 4.412, 12.292], [13.599, 2.813, 2.255], [8.883, 1.165, 0.845], [6.527, 7.009, 9.685], [9.849, 1.271, 6.187], [1.569, 5.983, 12.305], [4.221, 8.969, 12.38], [9.635, 12.966, 9.472], [13.166, 9.356, 4.425], [9.852, 9.022, 1.987], [13.101, 0.848, 10.641], [10.44, 2.95, 9.189], [7.107, 3.822, 5.124], [7.743, 11.367, 13.692], [11.216, 10.349, 12.535], [1.134, 6.219, 2.33], [11.718, 6.726, 7.093], [5.957, 4.653, 12.463], [7.417, 1.477, 11.215], [3.085, 0.682, 10.28], [10.942, 11.693, 4.494], [8.491, 7.88, 12.403], [13.203, 7.643, 10.185], [6.005, 13.461, 8.078], [3.231, 6.433, 7.652], [1.29, 13.098, 0.07], [4.474, 1.334, 0.18], [10.704, 9.978, 8.226]], "Si": [[6.929, 1.66, 8.939], [1.465, 2.244, 7.7], [3.174, 13.461, 1.311], [11.383, 13.199, 6.17], [9.276, 9.658, 13.517], [9.171, 1.267, 8.428], [10.292, 1.79, 2.622], [1.144, 9.172, 9.805], [8.964, 12.347, 3.516], [3.418, 8.618, 10.237], [11.463, 12.159, 8.327], [3.304, 3.239, 0.824], [4.62, 5.175, 0.536], [5.521, 6.149, 2.482], [12.425, 8.502, 8.229], [7.809, 8.813, 3.062], [7.412, 5.398, 3.547], [4.514, 0.547, 6.5], [7.342, 10.811, 4.192], [1.682, 0.004, 8.505], [2.508, 2.888, 10.737], [9.282, 12.604, 1.174], [11.42, 4.485, 0.049], [4.257, 6.55, 9.691], [12.656, 7.132, 1.864], [13.519, 12.656, 9.494]]}}, "structure_relaxed_by_dft": {"cubic_cell_side_angstrom": 13.695, "positions_angstrom": {"Ge": [[5.039, 0.515, 4.157], [5.146, 11.815, 3.679], [6.755, 9.1, 11.089], [0.42, 5.484, 4.857], [2.734, 12.626, 6.558], [4.106, 6.408, 4.375], [2.296, 2.873, 2.977], [13.266, 0.516, 5.148], [2.696, 0.552, 3.443], [1.261, 12.543, 4.567], [4.509, 4.288, 10.558], [10.883, 7.895, 5.11], [3.697, 2.81, 6.883], [3.858, 10.613, 5.421], [9.764, 2.213, 11.374], [11.54, 12.359, 0.256], [13.128, 9.376, 1.955], [5.613, 3.606, 8.408], [12.495, 0.776, 2.815], [11.688, 5.847, 3.801], [8.551, 0.972, 4.051], [5.318, 6.783, 6.505], [11.622, 0.794, 12.514], [1.669, 3.505, 12.831], [5.351, 9.295, 6.839], [3.098, 7.096, 0.001], [13.621, 12.412, 1.702], [6.559, 2.189, 3.096], [13.068, 2.766, 13.476], [3.035, 8.647, 4.118], [1.927, 8.473, 1.88], [1.05, 7.894, 5.339], [10.613, 4.149, 2.323], [7.191, 5.352, 7.455], [2.748, 4.355, 4.971]], "Se": [[8.483, 4.961, 1.644], [0.998, 3.737, 9.326], [0.699, 9.488, 7.489], [11.988, 6.648, 13.533], [13.446, 2.64, 6.285], [0.857, 11.062, 10.914], [4.191, 11.476, 1.457], [5.967, 8.325, 1.692], [7.513, 10.402, 6.396], [4.464, 10.199, 8.985], [7.971, 7.28, 4.727], [9.703, 4.444, 12.227], [13.562, 2.929, 2.254], [8.898, 1.193, 0.851], [6.566, 6.998, 9.677], [9.887, 1.292, 6.18], [1.559, 5.915, 12.255], [4.158, 8.965, 12.4], [9.629, 12.935, 9.435], [13.058, 9.353, 4.476], [9.828, 8.991, 2.002], [13.133, 0.804, 10.643], [10.442, 2.968, 9.182], [6.899, 3.858, 5.085], [7.776, 11.421, 0.028], [11.246, 10.387, 12.581], [1.244, 6.074, 2.423], [11.714, 6.638, 7.119], [5.979, 4.625, 12.5], [7.382, 1.478, 11.202], [3.199, 0.662, 10.236], [10.885, 11.632, 4.54], [8.467, 7.92, 12.409], [13.157, 7.639, 10.228], [6.084, 13.433, 7.937], [3.193, 6.446, 7.69], [1.345, 13.456, 13.61], [4.618, 1.399, 0.238], [10.705, 9.953, 8.181]], "Si": [[6.935, 1.629, 8.921], [1.497, 2.194, 7.706], [3.179, 13.544, 1.244], [11.398, 13.183, 6.159], [9.285, 9.689, 13.531], [9.179, 1.276, 8.404], [10.297, 1.793, 2.654], [1.171, 9.087, 9.788], [8.951, 12.366, 3.56], [3.432, 8.554, 10.242], [11.48, 12.131, 8.327], [3.341, 3.242, 0.846], [4.577, 5.206, 0.523], [5.476, 6.198, 2.446], [12.404, 8.442, 8.238], [7.756, 8.834, 3.023], [7.356, 5.427, 3.512], [4.515, 0.544, 6.435], [7.29, 10.832, 4.139], [1.722, 13.66, 8.506], [2.58, 2.837, 10.723], [9.323, 12.624, 1.235], [11.398, 4.471, 0.046], [4.294, 6.505, 9.702], [12.771, 6.963, 1.952], [13.545, 12.602, 9.5]]}}, "run_times": ["melt and quench on a learned NEP in LAMMPS, and an anneal on PET-MAD-S 1.6, 6 runs (100 atoms): 1,171 to 1,458 s each on 4 vCPUs (AMD EPYC).", "r²SCAN+rVV10 relaxation in VASP, 6 runs (100 atoms): 364 to 1,871 s each on 16 vCPUs (AMD EPYC, Intel Xeon).", "r²SCAN response to a field in VASP, 4 runs (100 atoms): 1,473 to 2,793 s each on 16 vCPUs (AMD EPYC).", "r²SCAN+rVV10 force constants in VASP, 4 runs (100 atoms): 387 to 564 s each on 16 vCPUs (AMD EPYC, Intel Xeon).", "r²SCAN+rVV10 elastic constants in VASP, 6 runs (100 atoms): 588 to 1,063 s each on 16 vCPUs (AMD EPYC, Intel Xeon).", "HSE06 levels in VASP, 4 runs (100 atoms): 150 to 187 s each on 16 vCPUs (AMD EPYC).", "r²SCAN optical spectrum in VASP, 4 runs (100 atoms): 312 to 547 s each on 16 vCPUs (AMD EPYC, Intel Xeon)."]}